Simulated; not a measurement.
{"formula": "NaAg(NO2)2", "space_group": "Fdd2", "property": "electric field gradients and quadrupole couplings", "method": {"name": "r²SCAN", "program": "dft", "known_error": "In our tests on 74 crystals, 83 quadrupole couplings of various elements lay typically 10% from the measured ones, and within 25% four times in five, though small ones can be far off."}, "notes": ["The gradients are for atoms at rest. Vzz is the tensor's principal value of largest size. A coupling is the size of eQVzz/h, for the isotope's tabulated quadrupole moment Q (Stone, IAEA, INDC(NDS)-0833, 2021). A site's number counts its element's sites in the structure's order.", "The remaining notes are on the crystal's structure and ground state.", "r²SCAN puts Cu's and Ag's filled d levels too high, so such a compound's gap is typically 0.8 to 1.5 eV too narrow, and can close."], "structure": {"cell": {"a": 7.506, "b": 11.03, "c": 10.603}, "sites": [["Na", "8a", 0, 0, 0], ["Ag", "8a", 0, 0, 0.4864], ["N", "8a", 0, 0, 0.2782], ["N", "8a", 0, 0, 0.7559], ["O", "16b", 0.0383, 0.4084, 0.1913], ["O", "16b", 0.0303, 0.0939, 0.2156]], "relaxed_in": "r²SCAN", "starting_structure": "a measured one from the Crystallography Open Database"}, "values": {"sites": {"Na": {"Vzz_1e21_V_per_m2": 0.35, "asymmetry": 0.12, "Vzz_axis": "along a", "isotope": "23Na", "quadrupole_coupling_size_MHz": 0.877, "highest_NQR_line_MHz": 0.439}, "Ag": {"Vzz_1e21_V_per_m2": -14.2, "asymmetry": 0.38}, "N1": {"Vzz_1e21_V_per_m2": -9.47, "asymmetry": 0.25, "isotope": "14N", "quadrupole_coupling_size_MHz": 4.68, "highest_NQR_line_MHz": 3.8}, "N2": {"Vzz_1e21_V_per_m2": -11.7, "asymmetry": 0.28, "isotope": "14N", "quadrupole_coupling_size_MHz": 5.79, "highest_NQR_line_MHz": 4.75}, "O1": {"Vzz_1e21_V_per_m2": -17.7, "asymmetry": 0.66, "isotope": "17O", "quadrupole_coupling_size_MHz": 10.9, "highest_NQR_line_MHz": 3.06}, "O2": {"Vzz_1e21_V_per_m2": -20.3, "asymmetry": 0.57, "isotope": "17O", "quadrupole_coupling_size_MHz": 12.6, "highest_NQR_line_MHz": 3.57}}}, "ground_state": {"method": "r²SCAN", "program": "dft", "energy_above_hull_meV_per_atom": 143, "magnetic_order": "none"}, "notes_on_the_results": {"notes": ["Among the atoms of Na, Vzz lies along 2 different directions."]}, "run_times": {"this_property": ["r²SCAN single point with electric field gradients (16 atoms, 192 k-points): 22 s on 4 vCPUs (AMD EPYC)."]}}